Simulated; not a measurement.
{"material": "amorphous Sn₆₅Ge₂₈In₇ oxide", "family": "amorphous oxide semiconductors", "design": {"base": "Sn", "second": "In", "second_percent": 7, "third": "Ge", "third_percent": 28, "fourth": null, "fourth_percent": 0}, "nominal_atomic_percent": {"Ge": 9.44, "In": 2.36, "O": 66.27, "Sn": 21.92}, "method": "One cell of this glass, which learned potentials quenched from the melt and DFT then relaxed. One cell's values scatter about the glass's. Springs kept the hot anions from pairing. So fast a quench leaves more disorder than a real glass has, and the composition may really crystallise or unmix. VASP then calculated the cells in r²SCAN+rVV10 at one k-point, without spin. A cell counts as relaxed if no force is over 0.15 eV/Å. A learned potential proposes how the ions follow a strain or a field, and directions in which it slides are pinned. That can leave one cell's modulus a fifth too high. The moduli are Voigt's averages, an upper bound. Neighbours are counted within 1.32 times the cation's usual distance to its three nearest anions, and their means are over the cations. The mean bond length averages each kind of bond's median. The formation energy is from the elements' crystals and molecules, whose runs had their own cutoff and k-meshes, with no correction. The electrons' responses are plain r²SCAN's. ε∞ is from our DFT code, by perturbation theory on a 3×3×3 mesh, with the cells as VASP had relaxed them. The ions' part of κ is VASP's, with Born charges from a finite field at one k-point. The spectrum is VASP's, of independent electrons on a 3×3×3 mesh, with the empty bands raised by HSE06's shift. Tauc's line is fitted where α is 30,000 to 200,000 per cm, and no gap is given where it ends well below the cells' lowest transitions. The index is at 633 nm, from our DFT code's ε∞, with that spectrum's dispersion.", "check_against_measurements": {"summary": "Against measurements on dense films and bulk glasses of oxides and oxynitrides, this method's mean error, and its root-mean-square error in a change, were: density 1% low and 5% (45 cases); Young's modulus 18% low and 21% (29 cases); index 1% high and 3% (34 cases); dielectric constant κ 3% low and 37% (76 cases); Tauc gap 13% low and 23% (31 cases, and 1 with no value). Over amorphous materials of all sorts, they were 1% high and 2% for 50 bond lengths, and 1% high and 13% for 53 coordination numbers. No formation energy or thermal conductivity was compared. Those cases had ε∞ from VASP's finite field at one k-point, so the index and κ with our DFT code's ε∞ haven't been compared with measurements.", "properties": {"density": {"bar": "met", "least_change_taken_as_resolved": "12%"}, "Young's modulus": {"bar": "missed, with an error in a change of 21% (23% among films), against a bar of 11% and 64% for predicting no change", "least_change_taken_as_resolved": "26%"}, "refractive index": {"bar": "missed, with an error in a change of 4.1% among films, against a bar of 3.5% and 19% for predicting no change", "least_change_taken_as_resolved": "7%"}, "dielectric constant κ": {"bar": "missed, with an error in a change of 37% (45% among films), against a bar of 15% and 90% for predicting no change", "least_change_taken_as_resolved": "57%"}, "mean bond length": {"bar": "missed, with an error in a change of 2.7% among films, against a bar of 2% and 22% for predicting no change", "least_change_taken_as_resolved": "4%"}, "mean coordination number": {"bar": "missed, with an error in a change of 13% (15% among films), against a bar of 10% and 69% for predicting no change", "least_change_taken_as_resolved": "17%"}}}, "atoms_in_the_cell": {"Ge": 9, "In": 4, "O": 68, "Sn": 22}, "density_g_per_cm3": 6.236, "youngs_modulus_gpa": 106.123, "mean_coordination": 5.514, "mean_bond_length_angstrom": 2.026, "formation_energy_ev_per_atom": -1.738, "static_dielectric_constant": 17.35, "refractive_index": 2.091, "bulk_modulus_gpa": 102.132, "shear_modulus_gpa": 39.991, "electronic_dielectric_constant": 4.168, "hse06_gap_between_levels_at_gamma_ev": 2.282, "failures": [], "structure_from_the_learned_potential": {"cubic_cell_side_angstrom": 10.881, "positions_angstrom": {"Ge": [[0.763, 10.13, 2.533], [7.143, 9.232, 7.095], [0.861, 2.726, 1.137], [1.846, 5.336, 10.673], [3.273, 9.88, 4.433], [4.982, 4.403, 10.079], [5.307, 5.181, 5.092], [8.381, 9.164, 9.951], [8.523, 4.654, 4.218]], "In": [[3.525, 7.306, 2.391], [5.385, 8.212, 10.559], [9.342, 9.03, 4.653], [6.081, 0.648, 10.181]], "O": [[0.854, 8.474, 1.835], [0.527, 4.345, 0.505], [5.088, 6.147, 3.654], [9.914, 6.69, 1.022], [8.04, 6.322, 4.264], [9.956, 10.362, 3.012], [3.92, 4.205, 5.576], [5.469, 6.361, 6.368], [6.518, 5.263, 9.939], [2.011, 6.108, 1.461], [1.773, 0.232, 1.475], [2.724, 0.798, 9.343], [2.166, 2.804, 3.984], [0.553, 0.494, 7.637], [0.958, 4.083, 6.265], [9.906, 8.526, 9.081], [8.943, 5.542, 8.823], [7.175, 4.446, 7.213], [8.285, 3.079, 3.275], [7.192, 2.338, 9.333], [2.62, 2.863, 1.034], [6.932, 9.815, 0.326], [10.386, 1.419, 5.234], [5.352, 2.029, 5.763], [4.618, 9.944, 9.594], [5.32, 1.142, 8.252], [7.774, 7.626, 6.999], [3.262, 0.076, 5.953], [7.899, 1.341, 0.823], [10.729, 6.543, 6.881], [6.677, 4.143, 4.709], [3.88, 0.781, 3.719], [0.002, 2.229, 2.522], [4.218, 9.077, 3.235], [4.516, 0.522, 0.762], [2.736, 9.066, 7.968], [2.612, 6.363, 7.087], [8.772, 3.707, 0.272], [5.694, 2.581, 2.802], [7.311, 0.291, 3.593], [10.305, 4.769, 3.449], [0.216, 1.838, 10.547], [3.635, 5.398, 10.511], [5.253, 7.255, 8.693], [0.245, 8.998, 6.234], [1.549, 10.053, 4.069], [4.653, 3.934, 8.386], [7.493, 5.296, 1.723], [3.042, 8.331, 5.463], [1.072, 6.66, 9.819], [8.419, 10.109, 6.192], [5.396, 9.398, 6.749], [2.719, 2.349, 7.189], [10.139, 2.847, 8.198], [1.99, 6.426, 3.935], [7.873, 8.632, 3.003], [3.412, 8.439, 0.524], [1.158, 9.622, 10.046], [9.434, 9.588, 0.463], [5.403, 3.166, 0.382], [7.737, 1.827, 6.36], [9.345, 3.973, 5.618], [9.149, 0.447, 8.872], [5.493, 7.175, 1.413], [7.19, 9.758, 8.762], [1.753, 4.052, 9.036], [7.664, 7.505, 10.193], [10.564, 7.51, 4.162]], "Sn": [[6.289, 2.728, 7.542], [1.279, 2.052, 8.732], [2.941, 10.273, 0.0], [3.902, 10.746, 7.855], [0.386, 6.374, 2.654], [9.084, 2.086, 9.989], [6.897, 1.986, 4.453], [0.129, 8.098, 10.854], [4.103, 7.721, 7.081], [3.401, 2.028, 5.288], [6.936, 6.179, 8.092], [10.143, 4.76, 7.323], [8.488, 5.695, 10.807], [2.78, 4.402, 7.285], [1.195, 7.261, 5.598], [0.672, 9.412, 8.098], [6.815, 6.937, 2.813], [3.952, 1.86, 2.054], [0.237, 3.08, 4.445], [7.175, 3.229, 1.512], [8.131, 10.397, 1.951], [9.501, 1.027, 6.934]]}}, "structure_relaxed_by_dft": {"cubic_cell_side_angstrom": 10.862, "positions_angstrom": {"Ge": [[0.764, 10.113, 2.543], [7.112, 9.236, 7.063], [0.848, 2.717, 1.136], [1.838, 5.311, 10.639], [3.29, 9.845, 4.433], [4.981, 4.413, 10.041], [5.277, 5.163, 5.07], [8.385, 9.229, 9.903], [8.504, 4.651, 4.197]], "In": [[3.522, 7.281, 2.367], [5.407, 8.212, 10.532], [9.321, 8.98, 4.656], [6.036, 0.703, 10.194]], "O": [[0.873, 8.457, 1.834], [0.499, 4.334, 0.5], [5.063, 6.121, 3.627], [9.891, 6.686, 1.032], [8.014, 6.321, 4.264], [9.934, 10.336, 3.028], [3.893, 4.181, 5.557], [5.455, 6.339, 6.351], [6.514, 5.287, 9.918], [2.021, 6.062, 1.456], [1.781, 0.248, 1.492], [2.721, 0.802, 9.338], [2.181, 2.769, 3.958], [0.536, 0.471, 7.644], [0.953, 4.068, 6.248], [9.892, 8.524, 9.052], [8.956, 5.573, 8.815], [7.228, 4.446, 7.223], [8.261, 3.07, 3.259], [7.201, 2.333, 9.301], [2.613, 2.873, 1.019], [6.93, 9.844, 0.318], [10.41, 1.406, 5.248], [5.34, 2.02, 5.758], [4.613, 9.941, 9.593], [5.298, 1.171, 8.245], [7.758, 7.631, 6.943], [3.228, 0.067, 5.966], [7.907, 1.355, 0.843], [10.695, 6.514, 6.849], [6.665, 4.135, 4.724], [3.898, 0.745, 3.741], [10.859, 2.204, 2.531], [4.254, 9.023, 3.248], [4.49, 0.535, 0.797], [2.743, 9.036, 7.969], [2.604, 6.347, 7.086], [8.744, 3.719, 0.253], [5.643, 2.61, 2.796], [7.26, 0.292, 3.568], [10.284, 4.753, 3.422], [0.209, 1.812, 10.534], [3.633, 5.408, 10.47], [5.265, 7.265, 8.662], [0.252, 8.97, 6.216], [1.563, 10.011, 4.067], [4.66, 3.961, 8.337], [7.476, 5.295, 1.728], [3.037, 8.297, 5.452], [1.062, 6.658, 9.809], [8.409, 10.105, 6.174], [5.368, 9.399, 6.703], [2.696, 2.341, 7.187], [10.109, 2.817, 8.189], [1.989, 6.36, 3.941], [7.843, 8.62, 3.007], [3.416, 8.419, 0.524], [1.164, 9.609, 10.036], [9.433, 9.587, 0.474], [5.418, 3.148, 0.333], [7.734, 1.83, 6.343], [9.337, 3.958, 5.591], [9.119, 0.395, 8.902], [5.49, 7.143, 1.385], [7.134, 9.745, 8.73], [1.752, 4.043, 9.035], [7.67, 7.538, 10.175], [10.55, 7.483, 4.135]], "Sn": [[6.295, 2.739, 7.52], [1.269, 2.038, 8.723], [2.939, 10.252, 0.01], [3.904, 10.73, 7.852], [0.399, 6.348, 2.639], [9.066, 2.07, 9.993], [6.869, 1.986, 4.434], [0.115, 8.097, 10.84], [4.096, 7.701, 7.069], [3.391, 2.007, 5.3], [6.948, 6.191, 8.068], [10.096, 4.737, 7.307], [8.47, 5.709, 10.787], [2.763, 4.393, 7.272], [1.193, 7.23, 5.578], [0.69, 9.368, 8.081], [6.788, 6.928, 2.809], [3.884, 1.853, 2.099], [0.235, 3.067, 4.431], [7.155, 3.236, 1.503], [8.124, 10.379, 1.953], [9.481, 1.004, 6.929]]}}, "run_times": ["r²SCAN response to a field in our DFT code, 4 runs (98 to 103 atoms): 29 to 34 s each on one H100."]}